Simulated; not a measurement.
{"material": "amorphous SiO₂/largely crystalline HfO₂ with an oxide layer of 75% Ac and 25% Pm", "family": "dipole layers between amorphous silica and largely crystalline hafnia", "design": {"dopant": "Ac", "codopant": "Pm", "share": 25}, "added_cations_1e14_per_cm2": {"Ac": 5.44, "Pm": 1.81}, "method": "Learned potentials made this structure. NEP89 quenched the two films, and PET-MAD relaxed them, and then, with every mass set to 25 u, melted the middle of the stack at 5000 K, held it at 3200 K for 4.5 ps, cooled it to 1400 K in 9 ps and then to 100 K, and relaxed it. r²SCAN in our DFT code at 500 eV (PAW, Γ point, dipole correction) then relaxed it for up to 12 steps, towards 0.12 eV/Å. Atoms tagged 0 stayed where the potentials put them, and those tagged 2 moved as one body. The undoped stacks' and crystalline oxides' values were calculated beforehand in our DFT code, with the same PAW files. A threshold shift is the vacuum step of a blank, which is the same stack with a layer of HfO₂, less this stack's. The learned potential is poor for open 4f shells, so it melted La in place of Pm, and only the DFT relaxation tells the two apart. There Pm is trivalent, with its 4f electrons held in the core, so their levels are left out of the gap.", "check_against_measurements": "This method missed its check: for six elements, differences between mean shifts were 0.32 V off, where 0.25 was allowed and predicting no change gives 0.44. That supports a large change's direction, and not its size. The other quantities are unchecked. No measured shift was compared for Ac. No measured shift was compared for Pm.", "limits": "There is no silicon channel, gate metal or fixed charge, and the layer was put at the interface by hand. The potentials have no explicit long-range electrostatics. PET-MAD's energies favour large dipoles more than r²SCAN's do, so it probably exaggerates differences between layers. The slab's free faces can set its gap. The melt's height is fixed by an assumed volume for each oxide, which the added thickness mostly repeats.", "note": "This is one small glass. Its step scatters from glass to glass by 0.6 to 1.2 V, depending on the layer, so only the mean of many is a prediction. A state's shares are as our DFT code divides it among the atoms, and another division would give other shares.", "caution": "Some of these results are doubtful; see the notes after them.", "zero_of_the_shifts": "The blank only adds HfO₂ to HfO₂, which should shift nothing, yet its vacuum step lies 0.26 ± 0.05 V from that of the stack with no layer, for an unknown cause. So the zero of these shifts is unsure by about that much, and those from the blank were mostly more negative than the measured ones.", "threshold_shift_of_all_cells_V": {"mean": -0.536, "standard_error": 0.059, "cells": 127, "mean_from_the_stack_with_no_layer": -0.267}, "r2SCAN": {"vacuum_step_hafnia_less_silica_eV": -0.994, "slab_gap_eV": 3.827, "highest_filled_state_shares": {"Si": 0.0, "O": 0.94, "Hf": 0.01, "Ac": 0.03, "Pm": 0.01}, "lowest_empty_state_shares": {"Si": 0.04, "O": 0.61, "Hf": 0.07, "Ac": 0.24, "Pm": 0.04}, "threshold_shift_V": -0.938, "largest_force_left_eV_per_angstrom": 0.098, "dopants": {"Ac": {"effective_coordination_number": 4.83, "oxygen_bond_angstrom": 2.485, "share_of_its_oxygens_on_Si": 0.27, "share_of_its_oxygens_on_Hf": 0.55}, "Pm": {"effective_coordination_number": 5.3, "oxygen_bond_angstrom": 2.37, "share_of_its_oxygens_on_Si": 0.27, "share_of_its_oxygens_on_Hf": 0.45}}, "Si_O_Si_bridges": 45, "oxygens_on_one_Si": 6, "O_O_bonds": 0}, "structure_from_the_learned_potentials": {"cell_angstrom": [10.5, 10.5, 30.0], "elements": "Si O O O O Si Si O O O Si O Si O O Si Si O Si Si O O O O O O O Si O O Si O O O O O O O Si O Si Si O O Si O Si O O O O Si O O O O Si O O O Si O O Si O O Si O O Si Si Si O Hf Hf O O O O O O O O Hf O Hf O O O O O Hf O Hf O Hf O O O O O Hf Hf O O Hf Hf O O O O O Hf Hf O O O O Hf Hf O O O O Hf Hf O O O O Hf Hf O O Hf Hf O Hf Hf O O O Hf O O O O O O O O Ac O Ac O Ac O Pm O Ac Ac Pm Ac O", "tags": "00000101101101110010101010110010110000110110010101101101111000011010010022122212111111222121212112212111221211122211112212211211122222211221221111111111111111111111", "positions_angstrom": [[2.89, 8.423, 5.866], [7.888, 6.806, 6.214], [8.286, 2.009, 7.192], [9.665, 8.575, 5.718], [4.387, 8.602, 5.29], [9.06, 1.29, 12.497], [6.776, 9.222, 8.747], [4.17, 3.593, 9.812], [0.633, 5.508, 13.06], [8.072, 8.752, 7.883], [9.672, 9.037, 14.075], [10.176, 3.671, 9.812], [1.938, 3.24, 6.933], [7.15, 0.097, 9.528], [9.919, 7.913, 12.88], [9.221, 4.996, 9.893], [1.843, 8.073, 8.407], [3.144, 2.26, 6.453], [9.86, 6.347, 12.452], [1.388, 6.0, 6.407], [5.881, 2.029, 10.658], [4.971, 0.527, 5.7], [2.431, 9.833, 12.06], [1.742, 9.541, 5.508], [8.007, 4.4, 10.817], [8.966, 5.626, 8.402], [9.866, 6.176, 10.83], [7.934, 4.118, 12.441], [0.643, 9.047, 7.866], [0.4, 2.81, 6.628], [0.2, 2.148, 10.036], [2.182, 4.626, 6.17], [4.068, 8.039, 10.743], [6.45, 3.92, 12.912], [7.006, 9.18, 5.455], [5.868, 2.868, 6.145], [1.496, 6.551, 7.939], [10.315, 5.756, 6.11], [2.606, 8.473, 11.299], [6.472, 8.168, 9.947], [8.16, 8.385, 6.289], [6.546, 0.602, 10.928], [8.329, 8.658, 14.827], [10.125, 0.452, 6.238], [8.85, 5.644, 6.778], [1.767, 2.325, 10.624], [0.329, 9.528, 6.328], [1.725, 8.237, 9.977], [4.987, 1.571, 8.204], [7.603, 0.702, 12.126], [2.267, 7.261, 12.362], [9.874, 1.693, 7.21], [9.632, 0.174, 13.531], [5.492, 10.038, 11.562], [2.157, 7.042, 5.43], [5.935, 7.712, 12.651], [5.535, 8.38, 11.267], [2.308, 4.859, 11.046], [0.457, 9.222, 15.04], [5.635, 9.435, 7.62], [4.702, 1.822, 6.612], [6.578, 3.609, 8.506], [3.113, 8.473, 7.483], [2.177, 5.622, 12.496], [10.021, 1.299, 11.215], [1.97, 3.516, 8.518], [2.572, 3.642, 10.004], [10.328, 1.296, 8.694], [8.047, 4.34, 6.314], [5.428, 2.733, 9.273], [7.188, 3.207, 7.036], [5.518, 9.542, 6.007], [3.45, 2.066, 22.882], [10.449, 0.596, 24.275], [1.685, 7.015, 18.64], [6.946, 2.066, 22.887], [5.195, 4.553, 24.652], [5.201, 6.995, 24.703], [1.667, 8.552, 21.076], [5.202, 9.803, 24.648], [0.021, 3.566, 19.094], [5.306, 2.264, 17.341], [5.226, 5.817, 20.214], [3.442, 9.463, 20.476], [3.444, 3.0, 19.203], [10.459, 4.92, 20.582], [10.447, 4.594, 22.695], [10.444, 7.317, 22.89], [10.455, 9.845, 22.691], [7.259, 1.123, 19.674], [1.702, 9.8, 24.646], [6.343, 2.71, 15.677], [3.447, 4.595, 22.696], [3.419, 4.732, 20.422], [10.448, 2.069, 22.889], [6.891, 4.846, 20.676], [7.362, 4.439, 15.469], [3.448, 7.315, 22.892], [8.696, 4.554, 24.65], [8.715, 8.96, 20.929], [6.952, 7.313, 22.884], [1.509, 2.13, 19.423], [8.758, 7.506, 19.19], [1.717, 5.934, 20.558], [1.702, 1.742, 24.698], [3.45, 0.596, 24.273], [5.409, 2.197, 19.315], [8.694, 6.998, 24.71], [8.724, 3.489, 21.008], [10.1, 1.017, 19.556], [10.289, 6.084, 18.79], [3.454, 9.84, 22.692], [6.948, 5.847, 24.279], [8.696, 3.184, 23.177], [7.846, 6.468, 17.716], [3.135, 5.535, 18.533], [7.021, 8.616, 18.961], [1.977, 0.427, 20.335], [6.947, 0.598, 24.278], [8.697, 8.433, 23.175], [4.87, 0.352, 19.927], [1.695, 4.55, 24.651], [8.702, 9.806, 24.643], [5.201, 8.602, 21.09], [8.708, 2.481, 19.152], [1.697, 8.431, 23.174], [1.542, 6.815, 16.697], [1.427, 2.198, 14.737], [1.66, 3.452, 21.053], [5.196, 1.747, 24.705], [5.197, 3.186, 23.177], [5.201, 8.432, 23.176], [1.692, 6.992, 24.704], [6.948, 9.843, 22.694], [10.443, 5.846, 24.28], [6.744, 9.81, 20.49], [1.633, 1.813, 17.495], [1.699, 3.184, 23.175], [3.445, 5.845, 24.282], [8.537, 6.097, 20.636], [8.696, 1.746, 24.704], [6.949, 4.591, 22.696], [0.144, 9.817, 20.546], [6.965, 3.691, 19.034], [8.897, 2.845, 12.957], [8.919, 2.737, 17.168], [4.823, 5.018, 16.281], [7.289, 1.097, 15.235], [3.237, 8.38, 18.792], [8.588, 5.526, 13.085], [3.23, 5.253, 13.628], [3.003, 1.397, 13.263], [3.727, 10.132, 14.587], [2.61, 8.077, 14.926], [10.485, 8.637, 18.918], [5.289, 6.835, 17.82], [5.027, 7.765, 15.576], [5.595, 5.66, 14.185], [5.26, 3.375, 21.043], [9.275, 5.137, 16.507], [10.42, 1.082, 16.025], [3.196, 3.547, 16.552], [6.141, 9.64, 14.47], [4.604, 2.634, 14.726]]}, "structure_after_r2SCAN": {"cell_angstrom": [10.5, 10.5, 30.0], "elements": "Si O O O O Si Si O O O Si O Si O O Si Si O Si Si O O O O O O O Si O O Si O O O O O O O Si O Si Si O O Si O Si O O O O Si O O O O Si O O O Si O O Si O O Si O O Si Si Si O Hf Hf O O O O O O O O Hf O Hf O O O O O Hf O Hf O Hf O O O O O Hf Hf O O Hf Hf O O O O O Hf Hf O O O O Hf Hf O O O O Hf Hf O O O O Hf Hf O O Hf Hf O Hf Hf O O O Hf O O O O O O O O Ac O Ac O Ac O Pm O Ac Ac Pm Ac O", "tags": "00000101101101110010101010110010110000110110010101101101111000011010010022122212111111222121212112212111221211122211112212211211122222211221221111111111111111111111", "positions_angstrom": [[2.89, 8.423, 5.866], [7.888, 6.806, 6.214], [8.286, 2.009, 7.192], [9.665, 8.575, 5.718], [4.387, 8.602, 5.29], [8.957, 1.326, 12.461], [6.776, 9.222, 8.747], [4.166, 3.574, 9.803], [0.66, 5.439, 13.026], [8.072, 8.752, 7.883], [9.727, 9.075, 14.009], [10.238, 3.705, 9.762], [1.938, 3.24, 6.933], [7.141, 0.104, 9.51], [10.125, 7.905, 12.891], [9.282, 5.023, 9.885], [1.843, 8.073, 8.407], [3.144, 2.26, 6.453], [9.932, 6.346, 12.433], [1.388, 6.0, 6.407], [5.869, 2.011, 10.657], [4.971, 0.527, 5.7], [2.477, 9.628, 12.209], [1.742, 9.541, 5.508], [8.068, 4.421, 10.77], [8.966, 5.626, 8.402], [9.932, 6.21, 10.805], [7.878, 4.227, 12.395], [0.643, 9.047, 7.866], [0.4, 2.81, 6.628], [0.184, 2.168, 10.024], [2.182, 4.626, 6.17], [4.084, 7.99, 10.657], [6.35, 4.161, 12.681], [7.006, 9.18, 5.455], [5.868, 2.868, 6.145], [1.496, 6.551, 7.939], [10.315, 5.756, 6.11], [2.643, 8.344, 11.311], [6.499, 8.158, 9.936], [8.16, 8.385, 6.289], [6.506, 0.567, 10.912], [8.399, 8.595, 14.712], [10.125, 0.452, 6.238], [8.85, 5.644, 6.778], [1.765, 2.255, 10.587], [0.329, 9.528, 6.328], [1.731, 8.229, 9.984], [4.987, 1.571, 8.204], [7.534, 0.655, 12.128], [2.415, 7.081, 12.342], [9.874, 1.693, 7.21], [9.634, 0.182, 13.401], [5.441, 10.0, 11.508], [2.157, 7.042, 5.43], [5.9, 7.66, 12.634], [5.532, 8.324, 11.249], [2.25, 4.812, 10.974], [0.435, 9.404, 15.032], [5.635, 9.435, 7.62], [4.702, 1.822, 6.612], [6.578, 3.609, 8.506], [3.113, 8.473, 7.483], [2.201, 5.46, 12.475], [9.896, 1.392, 11.168], [1.97, 3.516, 8.518], [2.569, 3.588, 9.992], [10.328, 1.296, 8.694], [8.047, 4.34, 6.314], [5.434, 2.731, 9.278], [7.188, 3.207, 7.036], [5.518, 9.542, 6.007], [3.194, 2.106, 22.792], [10.193, 0.635, 24.185], [1.439, 7.06, 18.502], [6.689, 2.105, 22.796], [4.938, 4.593, 24.562], [4.944, 7.034, 24.612], [1.416, 8.609, 20.999], [4.945, 9.842, 24.558], [-0.258, 3.624, 18.967], [5.233, 2.061, 17.3], [4.969, 5.838, 20.169], [3.19, 9.488, 20.364], [3.248, 3.026, 19.086], [10.206, 4.967, 20.48], [10.19, 4.633, 22.605], [10.188, 7.357, 22.799], [10.198, 9.884, 22.6], [7.036, 1.152, 19.677], [1.446, 9.839, 24.556], [6.546, 2.612, 15.811], [3.191, 4.634, 22.606], [3.157, 4.779, 20.314], [10.191, 2.108, 22.798], [6.632, 4.868, 20.588], [7.256, 4.431, 15.332], [3.192, 7.354, 22.802], [8.439, 4.593, 24.56], [8.47, 8.982, 20.855], [6.696, 7.352, 22.793], [1.269, 2.192, 19.3], [8.506, 7.563, 19.102], [1.446, 5.966, 20.5], [1.446, 1.781, 24.608], [3.194, 0.635, 24.183], [5.176, 2.198, 19.269], [8.437, 7.037, 24.62], [8.473, 3.519, 20.934], [9.88, 1.074, 19.461], [10.05, 6.145, 18.715], [3.198, 9.879, 22.601], [6.692, 5.887, 24.189], [8.44, 3.223, 23.087], [7.639, 6.537, 17.608], [2.873, 5.613, 18.492], [6.776, 8.674, 18.864], [1.742, 0.456, 20.163], [6.69, 0.637, 24.187], [8.441, 8.473, 23.084], [4.638, 0.37, 19.882], [1.439, 4.589, 24.56], [8.445, 9.846, 24.552], [4.94, 8.621, 21.008], [8.457, 2.504, 19.092], [1.441, 8.47, 23.084], [1.248, 6.894, 16.579], [1.68, 2.202, 14.684], [1.406, 3.473, 20.95], [4.939, 1.786, 24.615], [4.94, 3.225, 23.087], [4.944, 8.471, 23.086], [1.435, 7.032, 24.614], [6.692, 9.883, 22.604], [10.187, 5.885, 24.19], [6.485, 9.826, 20.407], [1.425, 1.94, 17.382], [1.442, 3.223, 23.085], [3.188, 5.885, 24.192], [8.266, 6.127, 20.529], [8.439, 1.786, 24.614], [6.693, 4.63, 22.605], [-0.097, 9.866, 20.438], [6.705, 3.71, 18.958], [8.75, 2.871, 12.942], [8.521, 2.737, 17.089], [4.632, 4.891, 16.331], [7.48, 1.054, 15.153], [2.978, 8.438, 18.683], [8.637, 5.571, 13.051], [3.231, 4.887, 13.521], [3.222, 1.384, 13.156], [3.823, 10.182, 14.625], [2.544, 8.199, 14.79], [10.233, 8.688, 18.838], [5.032, 6.792, 17.737], [4.907, 7.599, 15.425], [5.376, 5.46, 14.254], [5.022, 3.396, 20.982], [9.161, 5.255, 16.447], [10.301, 1.231, 15.808], [3.276, 3.123, 16.342], [6.176, 9.51, 14.492], [4.856, 2.567, 14.685]]}, "notes_on_the_results": {"known_limit": "Where our DFT code holds a lanthanide's 4f shell in the core, it uses pslibrary's PAW files with an added f projector. That projector was set by agreement with VASP, so a repeat in VASP isn't wholly independent. "}, "run_times": ["melt and quench of 2 cells with the learned potential PET-MAD, 64 runs (164 atoms): 2,032 to 6,404 s each on 4 vCPUs (AMD EPYC, Intel Xeon).", "r²SCAN relaxation in our DFT code, 127 runs (164 atoms): 385 to 2,608 s each on 16 vCPUs (AMD EPYC, Intel Xeon).", "HSE06 single point in our DFT code, 4 runs (164 atoms): 927 to 1,540 s each on 16 vCPUs (AMD EPYC)."]}